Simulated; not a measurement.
{"formula": "Zr2CrZn", "space_group": "P4/mmm", "property": "orbital make-up of the electronic states", "method": {"name": "r²SCAN, with Löwdin's projections of the states", "program": "our DFT code", "known_error": "In our tests on 61 crystals, our DFT code and VASP agreed within 0.05 eV on a centre and 1 point on a share nine times in ten, but another choice of orbitals often changes a share by 10 to 60% of itself, and typically moves a centre by 0.1 eV, or by 0.3 for an early metal's d and 0.7 for a metal's p."}, "notes": ["Our DFT code projects the states on free atoms' orbitals, made orthogonal by Löwdin's method, and our own script averages over energy, so counts and shares are approximate.", "A shell's centre is the mean energy of the middle 80% of its filled states, over all its element's atoms, and its marks are the means around their 10% and 90% points. Its count includes its share of the bonds, so a formally empty shell has one too.", "In our tests against measurement (in arXiv:1505.05245 and arXiv:2007.11150), r²SCAN put the d states of Zn and Cd 1.6 to 3.2 eV too high.", "Energies are from the Fermi level, and states are counted down to −17 eV. A shell may have gaps between its marks, so its centre is a mean and needn't be a level. Weight in a distant band can pull a mark far out, and the centre too.", "Densities of states are of both spins, and are converged to about 5%, except beside narrow peaks and in dips. Those at the Fermi level are averaged over about 0.1 eV, so beside a steep edge they take in its tail.", "The rest of the states lies in shells that aren't named, such as most elements' outer s, or in no orbital, as between the atoms. Most metals' empty p shells aren't projected on, so their neighbours' counts and shares take in part of that weight.", "The remaining notes are on the crystal's structure and ground state.", "r²SCAN puts the magnetic metals Cr, Fe and Co too low in energy beside many of their compounds, so one that has been made can seem unstable, most of all where that element is among its competing phases.", "r²SCAN can give a metal moments that are too large, or that the real one lacks, and can choose the wrong order."], "values": {"filled_shells": {"Zr 4d": {"electrons_per_atom": 3.3, "centre_eV": -1.85, "lower_mark_eV": -4.1, "upper_mark_eV": -0.4}, "Cr 3d": {"electrons_per_atom": 5.0, "centre_eV": -2.04, "lower_mark_eV": -3.0, "upper_mark_eV": -0.7}, "Zn 3d": {"electrons_per_atom": 9.9, "centre_eV": -7.31, "lower_mark_eV": -7.4, "upper_mark_eV": -7.2}}, "states_at_the_fermi_level_per_eV_per_atom": 0.64, "mean_states_per_eV_per_atom_in_ranges_from_the_fermi_level": {"−1.5 to 0 eV": 0.77, "−0.3 to 0 eV": 0.71, "0 to 0.3 eV": 0.77, "0 to 1.5 eV": 0.95}, "shares_at_the_fermi_level_percent": {"Zr 4d": 51, "Cr 3d": 28, "the rest": 21}, "states_at_the_fermi_level_per_eV_per_atom_of_its_element": {"Zr 4d": 0.65, "Cr 3d": 0.7, "Zn 3d": 0.012}}, "structure": {"cell": {"a": 3.265, "c": 6.906}, "sites": [["Zr", "2g", 0, 0, 0.2474], ["Cr", "1c", 0.5, 0.5, 0], ["Zn", "1d", 0.5, 0.5, 0.5]], "relaxed_in": "r²SCAN", "starting_structure": "a calculated one from the Alexandria database"}, "ground_state": {"method": "r²SCAN", "program": "our DFT code", "energy_above_hull_meV_per_atom": 106, "magnetic_order": "ferromagnetic"}, "notes_on_the_results": {"notes": ["Within 1.5 eV of the Fermi level the density of states, per eV and atom and averaged over about 0.1 eV, is highest (1.12) at +0.85 eV. Within 1.5 eV of the Fermi level it is lowest (0.64) at the Fermi level."]}, "run_times": {"this_property": ["Our DFT code, r²SCAN single point with density of states (4 atoms, 605 k-points, 4,000-point k-mesh for the density of states, spin-polarised): 89 s on 4 vCPUs (Intel Xeon)."]}}